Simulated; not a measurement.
{"formula": "BaIrSn5", "space_group": "P4/mmm", "property": "Bader charges", "method": {"name": "r²SCAN, with Bader's analysis of the density", "program": "our DFT code", "known_error": "In our tests on over 100 crystals, our DFT code's and VASP's mean charges of an element differed by 0.01 e in the median, and by about 0.3 e at most, in perchlorates, where our DFT code's match a calculation with all the electrons."}, "notes": ["Sites are numbered by element in the order of the structure's list, and are given only where an element's atoms differ by 0.05 e or more.", "A Bader charge is not an oxidation state: in a salt it's usually smaller, and in an alloy it also counts how the atoms share the space.", "Our own script averages the atoms' charges, and gives any maximum of the density on a bond between two like atoms of a non-metal or metalloid to those atoms.", "Electrons between the atoms, as in an electride, count as an atom's unless the density has a maximum there.", "The values leave out spin–orbit coupling.", "The remaining notes are on the crystal's structure and ground state.", "r²SCAN puts grey tin, the reference for Sn, about 0.1 eV per atom too far below white tin, the metal (against the real difference in Mehl et al., arXiv:2010.07168). So a metal's formation energy can be about 0.1 eV too high for each Sn atom, as our fit to measured intermetallics also finds, with a wide scatter. That changes its energy above the hull only where elemental Sn is a competing phase."], "values": {"mean_charges_e": {"Ba": 1.11, "Ir": -1.24, "Sn": 0.02}, "charges_of_unlike_sites_e": {"Sn1": -0.32, "Sn2": 0.11}, "mean_basin_volumes_Å3": {"Ba": 24.3, "Ir": 24.6, "Sn": 26.9}}, "structure": {"cell": {"a": 4.796, "c": 7.964}, "sites": [["Ba", "1a", 0, 0, 0], ["Ir", "1b", 0, 0, 0.5], ["Sn", "1c", 0.5, 0.5, 0], ["Sn", "4i", 0, 0.5, 0.3128]], "relaxed_in": "r²SCAN", "starting_structure": "a calculated one from the Alexandria database"}, "ground_state": {"method": "r²SCAN", "program": "our DFT code", "energy_above_hull_meV_per_atom": 126, "magnetic_order": "none"}, "run_times": {"this_property": ["Our DFT code, r²SCAN single point with Bader charges (7 atoms, 512 k-points): 23 s on 4 vCPUs (Intel Xeon)."]}}